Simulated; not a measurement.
{"formula": "CaF2", "space_group": "Fm-3m", "property": "Seebeck coefficient against doping and temperature", "of": {"carriers": "holes"}, "method": {"name": "Boltzmann equation at a constant relaxation time, on r²SCAN's bands with spin–orbit coupling", "program": "The DFT code and BoltzTraP2 26.3.1", "known_error": "In our only tests with gaps over 1 eV in r²SCAN, on three oxides and TiCoSb, whose gaps reach 2.2 eV, it fell short of all 14 measured coefficients, typically by a third."}, "notes": ["BoltzTraP2 interpolated the bands from 449 k-points that symmetry leaves distinct, and misses further points near the edges by about 1 meV.", "Each mass is that of one parabolic band with as many holes and the same conductivity or Seebeck coefficient.", "While one sign of carrier conducts, the coefficient depends on how the relaxation time changes with energy, and not on its length. The second set of values has scattering in proportion to the density of states, which in doped crystals missed measurements by more, nearly always falling short, and sometimes had the wrong sign.", "Doping only moves the Fermi level in the static crystal's bands, which is crude at 10²¹ per cm³. Phonon drag and polarons are left out, and whether the crystal can be so doped or so heated isn't calculated.", "The remaining notes are on the crystal's structure and ground state.", "The gap of a halide in r²SCAN is typically 25 to 35% too narrow, by our tests."], "caution": "Some of these results are doubtful; see the notes after them.", "values": {"net_doping_per_cm3": [1e+18, 1e+19, 1e+20, 1e+21], "seebeck_coefficient_microvolt_per_K": {"300 K": [753, 555, 358, 173], "600 K": [852, 654, 456, 263], "900 K": [920, 722, 524, 329]}, "seebeck_coefficient_with_scattering_by_density_of_states_microvolt_per_K": {"300 K": [695, 497, 302, 126], "600 K": [786, 588, 390, 198], "900 K": [846, 648, 450, 255]}, "conductivity_over_relaxation_time_1e18_per_ohm_m_s": {"300 K": [0.013, 0.13, 1.3, 13], "600 K": [0.011, 0.11, 1.1, 11], "900 K": [0.0094, 0.094, 0.94, 9.2]}, "fermi_level_below_the_valence_band_top_eV": {"300 K": [-0.16, -0.1, -0.04, 0.03], "600 K": [-0.38, -0.26, -0.14, -0.02], "900 K": [-0.64, -0.46, -0.28, -0.1]}, "conductivity_mass_in_electron_masses": {"300 K": [2.1, 2.1, 2.1, 2.2], "600 K": [2.5, 2.5, 2.5, 2.6], "900 K": [3.0, 3.0, 3.0, 3.1]}, "seebeck_mass_in_electron_masses": {"300 K": [7.5, 7.5, 7.5, 7.6], "600 K": [8.0, 8.0, 8.1, 8.2], "900 K": [9.0, 9.1, 9.1, 9.2]}, "highest_power_factor_over_relaxation_time_1e10_W_per_m_K2_s": {"300 K": 39, "600 K": 76, "900 K": 99}, "doping_at_that_power_factor_per_cm3": {"300 K": 1e+21, "600 K": 1e+21, "900 K": 1e+21}, "seebeck_coefficient_at_that_power_factor_microvolt_per_K": {"300 K": 173, "600 K": 263, "900 K": 329}, "gap_of_these_bands_eV": 8.03}, "structure": {"cell": {"a": 5.439}, "sites": [["Ca", "4a", 0, 0, 0], ["F", "8c", 0.25, 0.25, 0.25]], "relaxed_in": "r²SCAN", "starting_structure": "a calculated one from the Open Quantum Materials Database"}, "ground_state": {"method": "r²SCAN", "program": "dft", "energy_above_hull_meV_per_atom": 0, "magnetic_order": "none"}, "notes_on_the_results": {"notes": ["The bands have a gap of 8.03 eV, against a gap of 8.03 eV without spin–orbit coupling.", "Within 0.3 eV of their top, the valence bands have maxima at X (one valley), at X (2 valleys), at Γ (one valley, shared by 2 bands, 0.23 eV lower), at W (4 valleys, 0.27 eV lower) and further off at other points. Valleys with a barrier of under 15 meV between them count as one.", "The highest power factor is sought among the dopings of 10¹⁷ to 10²¹ per cm³ that give the coefficient the carriers' own sign, and leave the Fermi level within 0.5 eV of the gap. At 300, 600 and 900 K it is still rising at one of those limits.", "The remaining notes are on the crystal's structure and ground state.", "The crystal's relaxation began in space group Immm with 3 atoms in the primitive cell, and ended within 0.03 Å of the higher symmetry of space group Fm-3m.", "Only estimates put some other structures of this formula higher, so one may still be lower. They rest partly on a stored DFT result in the DFT code's r²SCAN+rVV10, shifted by a fit to the scale of the DFT code's r²SCAN, and partly on a structure that a learned potential relaxed, and DFT didn't."]}, "run_times": {"this_property": ["r²SCAN+SOC single point with band energies, 2 runs (3 atoms, 6×6×6 k-mesh): 6 s (bands at 21 k-points) and 11 s (bands at 171 k-points) on 4 vCPUs (Intel Xeon).", "r²SCAN+SOC single point with band energies (3 atoms, 6×6×6 k-mesh, bands at 297 k-points): 5 s on 16 vCPUs (AMD EPYC).", "BoltzTraP2, band interpolation and Boltzmann transport (3 atoms, 5 bands, 449 irreducible k-points): 16 s on 4 vCPUs (AMD EPYC).", "BoltzTraP2, band interpolation and search for valleys (3 atoms, 5 bands, 449 irreducible k-points): 8 s on 4 vCPUs (AMD EPYC).", "Together these used 4.1 vCPU-minutes."]}}